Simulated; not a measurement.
{"formula": "Zr5Ti7O24", "space_group": "Pc", "property": "point defect", "of": {"defect": "O vacancy", "site": ["O", "2a", 0.0565, 0.34, 0.328]}, "method": {"name": "HSE06 supercell at one k-point, with the atoms held where r²SCAN left them after a search in PBEsol, and corrected for its size", "program": "VASP 6.6.1, with our DFT code for the band gap and the permittivities, and pydefect 0.10.1 for the correction", "known_error": "Seven anion vacancies' levels were 0.5 eV from measured ones on average."}, "notes": ["The remaining notes are on the crystal's structure and ground state.", "In a wide-gap oxide of Ti, V, Nb, Ta, Mo or W, the gap in r²SCAN is typically 0 to 15% below the measured edge of absorption, by our tests."], "caution": "Some of these results are doubtful; see the notes after them.", "structure": {"cell": {"a": 5.352, "b": 14.392, "c": 11.375, "beta": 118.16}, "sites": [["Zr", "2a", 0, 0.0793, 0], ["Zr", "2a", -0.0001, 0.2516, 0.466], ["Zr", "2a", 0.2874, 0.2568, 0.2207], ["Zr", "2a", 0.4994, 0.2549, 0.9707], ["Zr", "2a", 0.7786, 0.251, 0.7159], ["Ti", "2a", 0.2982, 0.4179, 0.6835], ["Ti", "2a", 0.3534, 0.0835, 0.7489], ["Ti", "2a", 0.4155, 0.4204, 0.4347], ["Ti", "2a", 0.4724, 0.0847, 0.4928], ["Ti", "2a", 0.8022, 0.4223, 0.1843], ["Ti", "2a", 0.8403, 0.0845, 0.2418], ["Ti", "2a", 0.9175, 0.419, 0.9337], ["O", "2a", 0.0141, 0.3302, 0.6259], ["O", "2a", 0.0565, 0.34, 0.328], ["O", "2a", 0.072, 0.0065, 0.1698], ["O", "2a", 0.0834, 0.3317, 0.8738], ["O", "2a", 0.0777, 0.0225, 0.4038], ["O", "2a", 0.1894, 0.4887, 0.5177], ["O", "2a", 0.1939, 0.1678, 0.8156], ["O", "2a", 0.198, 0.4902, 0.2686], ["O", "2a", 0.2263, 0.1692, 0.3536], ["O", "2a", 0.2847, 0.1814, 0.065], ["O", "2a", 0.3235, 0.1621, 0.6029], ["O", "2a", 0.4477, 0.3372, 0.5779], ["O", "2a", 0.5115, 0.3382, 0.1253], ["O", "2a", 0.5539, 0.3383, 0.8287], ["O", "2a", 0.5504, 0.0024, 0.6509], ["O", "2a", 0.5774, 0.0079, 0.909], ["O", "2a", 0.5922, 0.3347, 0.3775], ["O", "2a", 0.6928, 0.4904, 0.0182], ["O", "2a", 0.6956, 0.4869, 0.7674], ["O", "2a", 0.6945, 0.1738, 0.3105], ["O", "2a", 0.7139, 0.1636, 0.8478], ["O", "2a", 0.7669, 0.1699, 0.5606], ["O", "2a", 0.8276, 0.1657, 0.1039], ["O", "2a", 0.9457, 0.339, 0.0776]], "relaxed_in": "r²SCAN", "starting_structure": "a calculated one from the Materials Project"}, "values": {"host_band_gap_eV": 4.84, "stable_charges": [2, 1, 0], "further_charges_may_be_stable": true, "transition_levels": [{"charges": "+2/+1", "above_valence_band_eV": 3.71, "below_conduction_band_eV": 1.12}, {"charges": "+1/0", "above_valence_band_eV": 3.84, "below_conduction_band_eV": 0.99}]}, "ground_state": {"method": "r²SCAN", "program": "our DFT code", "energy_above_hull_meV_per_atom": 13, "magnetic_order": "none"}, "notes_on_the_results": {"notes": ["Charges from +2 to 0 were calculated, in a supercell of 144 atoms whose images lie 10.7 Å apart. There, at one mean-value k-point, away from Γ, VASP relaxed eight defect structures with PBEsol, and then, with r²SCAN, the best at each charge that the defect held. A relaxation stops, often at its first step in the second functional, once it is predicted to gain under 4 meV more in the first or 8 meV in the second, and that gain is counted. One that runs out of steps may have up to 50 meV left. The size correction (after Kumagai and Oba) uses a static permittivity of 22 to 65 by axis. Of three sites it is on the one that is lowest at a charge of +2, by 0.03 and 0.36 eV in PBEsol. Its other charges were started only there, and on another site its levels may differ. Of the 24 sites that O has, only three were calculated.", "VASP then ran HSE06 on three of the defect's structures and on the perfect cell, with the atoms held. Those are the states that were stable in r²SCAN or might become so, and the hybrid hasn't tested any other charge. The valence-band top is the perfect cell's highest level, moved by r²SCAN's step from its k-point to the true top, and the gap of 4.8 eV is HSE06's by our DFT code.", "As the Fermi level rises through the gap, the defect's charge seems to go from +2 to +1, then 0. (+2/+1) lies 3.71 eV above the valence-band top and 1.12 eV below the conduction-band bottom. (+1/0) lies 3.84 eV above the valence-band top and 0.99 eV below the conduction-band bottom. No negative state was found to be stable in the gap.", "Counting from the valence-band top, the study from r²SCAN's energies, in the same gap, has (+2/+1) at 3.61 eV; (+1/0) at 3.75 eV.", "At a charge of +2, its 2 nearest Ti (at first 1.96 to 2.07 Å away) move about 0.2 Å outwards, and its nearest Zr (at first 2.15 Å away) moves about 0.25 Å outwards. At a charge of +1, with one unpaired electron and 48% of the atoms' spin on one Ti, its 2 nearest Ti (at first 1.96 to 2.07 Å away) move about 0.1 Å outwards, and its nearest Zr (at first 2.15 Å away) moves about 0.15 Å outwards. At a charge of 0, its 2 nearest Ti (at first 1.96 to 2.07 Å away) move by under 0.05 Å on average, and its nearest Zr (at first 2.15 Å away) moves about 0.05 Å outwards.", "No run was made at a negative charge, since the search stops where PBEsol shows no level of the defect's own for more electrons, so such a state isn't ruled out.", "The study in r²SCAN has these doubts, which the hybrid hasn't tested. A separate search, for the crystal's doping limits, found this defect lower, with a formation energy at the valence-band top of −6.47 eV at a charge of +3, though perhaps on another site. So a stable charge or a level may be missing or wrong here.", "The charge +1 is stable by only 0.06 eV, which is within this method's error, so it may not be stable at all. In such a compound of Ti, HSE06's gap may be too wide as well as too narrow, and the levels' depths err with it."]}, "run_times": {"this_property": ["Our DFT code, r²SCAN single point (72 atoms, 20 k-points): 83 s on 4 vCPUs (Intel Xeon 6975P-C).", "Our DFT code, HSE06 single point with band energies (72 atoms, 8 k-points, bands at 3 k-points): 11 min on 32 vCPUs (Intel Xeon).", "Our DFT code, r²SCAN single point with band energies (72 atoms, 24 k-points, bands at 4 k-points): 99 s on 4 vCPUs (AMD EPYC 9R45).", "Our DFT code, r²SCAN DFPT Γ-point phonons, permittivity and Born charges with their ground state (72 atoms, 20 k-points, further k-points of its own for the field's response): 17 min on 16 vCPUs (AMD EPYC).", "pydefect, finite-size charge corrections, 10 runs: 2 to 3 s each on 4 vCPUs, summing to 23 s.", "Its runs, timed or not, include those on the perfect crystal, and the semilocal search for the defect's structures."]}}